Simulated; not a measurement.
{"series": "Zn in place of Si at the grain boundaries of NiSi (MnP type)", "what_changes": "the boundary", "about": "These values are gathered from the members' own records, and the series may have further members that aren't given here. A pair of members is compared in the methods that have both. The methods disagree on it if two put it in opposite orders, each by more than any stated margin, and it's otherwise too close to tell if one is within that margin. Signs are counted likewise. A percentage is null where the mean size is within the margin. Agreement between methods doesn't show that they're right.", "quantities": [{"quantity": "segregation energy, in eV: the guest's lowest form at the boundary less its lowest in the bulk, so negative where it's bound", "methods_and_checks": ["r²SCAN relaxations, from a learned potential's search, with the other methods as single points on those structures, scaled to their own lattices. They're at 0 K, with one guest in a small periodic cell. A guest is kept to its named sort of site, in the bulk too, though it may prefer another. In our tests on 6 cases in conducting compounds, twice the area moved the lowest segregation energy by 0.03 eV on average (3% of the mean size, and at most 0.05 eV), and the change in the work of separation by 0.02 eV on average (2% of the mean size, and at most 0.03 eV). Harder searches on other potentials found a form over 0.05 eV lower, in the bulk or at the boundary, in 1 of 20 random cases, and on the faces in 1 of 20. The wider cells were of NiAl, RuAl and TiN, the searches were in those, ZrN and TaN, and neither had a silicide or an antisite. Too few measurements could be compared to pass or fail our segregation energies in conducting compounds. Against the only one, a loosely measured free energy in NiAl, r²SCAN bound the guest too strongly, by 438% of the measured size."], "members": [{"member": "(011) twin boundary", "r²SCAN": 0.09, "PBEsol": 0.09, "RPBE": 0.08}, {"member": "(110) twin boundary", "r²SCAN": -0.35, "PBEsol": -0.34, "RPBE": -0.32}], "agreement": {"margin": 0.05, "all methods": {"on_each_member's_sign": {"agree": 2, "disagree": 0}, "on_each_pair's_order": {"agree": 1, "disagree": 0}}, "PBEsol against r²SCAN": {"on_each_member's_sign": {"agree": 2, "disagree": 0}, "on_each_pair's_order": {"agree": 1, "disagree": 0}, "mean_difference": 0.005, "mean_absolute_difference_as_percent_of_the_mean_size": 2.3, "mean_absolute_difference_in_changes_between_members_as_percent_of_their_mean_size": 2.3}, "RPBE against r²SCAN": {"on_each_member's_sign": {"agree": 2, "disagree": 0}, "on_each_pair's_order": {"agree": 1, "disagree": 0}, "mean_difference": 0.01, "mean_absolute_difference_as_percent_of_the_mean_size": 9.1, "mean_absolute_difference_in_changes_between_members_as_percent_of_their_mean_size": 9.1}}}, {"quantity": "change in the ideal work of separation, in eV for each guest, when the boundary is parted into two free faces, with the guest in its lowest form on or just under either face", "methods_and_checks": ["r²SCAN relaxations, from a learned potential's search, with the other methods as single points on those structures, scaled to their own lattices. They're at 0 K, with one guest in a small periodic cell. A guest is kept to its named sort of site, in the bulk too, though it may prefer another. In our tests on 6 cases in conducting compounds, twice the area moved the lowest segregation energy by 0.03 eV on average (3% of the mean size, and at most 0.05 eV), and the change in the work of separation by 0.02 eV on average (2% of the mean size, and at most 0.03 eV). Harder searches on other potentials found a form over 0.05 eV lower, in the bulk or at the boundary, in 1 of 20 random cases, and on the faces in 1 of 20. The wider cells were of NiAl, RuAl and TiN, the searches were in those, ZrN and TaN, and neither had a silicide or an antisite. Too few measurements could be compared to pass or fail our changes to cohesion in conducting compounds. r²SCAN had the right sign for 0 of 2 guests that mechanical tests find to strengthen NiAl's boundaries, or for 2 of 2 with the guest left where the cut finds it. No other compound was checked."], "members": [{"member": "(011) twin boundary", "r²SCAN": -0.43, "PBEsol": -0.47, "RPBE": -0.49}, {"member": "(110) twin boundary", "note": "So its faces are metastable, and the value of a guest that disturbs them is unsure by up to about 0.3 eV.", "r²SCAN": 0.15, "PBEsol": 0.0, "RPBE": -0.03}], "agreement": {"margin": 0.05, "all methods": {"on_each_member's_sign": {"agree": 1, "disagree": 0, "too_close_to_tell": 1}, "on_each_pair's_order": {"agree": 1, "disagree": 0}}, "PBEsol against r²SCAN": {"on_each_member's_sign": {"agree": 1, "disagree": 0, "too_close_to_tell": 1}, "on_each_pair's_order": {"agree": 1, "disagree": 0}, "mean_difference": -0.095, "mean_absolute_difference_as_percent_of_the_mean_size": 32.8, "mean_absolute_difference_in_changes_between_members_as_percent_of_their_mean_size": 19.0}, "RPBE against r²SCAN": {"on_each_member's_sign": {"agree": 1, "disagree": 0, "too_close_to_tell": 1}, "on_each_pair's_order": {"agree": 1, "disagree": 0}, "mean_difference": -0.12, "mean_absolute_difference_as_percent_of_the_mean_size": 41.4, "mean_absolute_difference_in_changes_between_members_as_percent_of_their_mean_size": 20.7}}}]}